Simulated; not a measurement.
{"formula": "DyCdGa", "space_group": "P-62m", "property": "a calculation that gave no result", "of": {"calculation": "Boltzmann transport at a constant relaxation time", "settings": {"spin_orbit": true}, "bands": "r²SCAN"}, "method": {"name": "Boltzmann transport at a constant relaxation time on r²SCAN's bands with spin–orbit coupling, for the crystal as relaxed in r²SCAN", "program": "Our DFT code for the ground state"}, "notes": ["The remaining notes are on the crystal's structure and ground state.", "Dy is calculated as trivalent, with its 4f electrons held in the core, so their moment and levels are left out. Its PAW file is pslibrary's, regenerated with an added f projector that was set by agreement with VASP."], "structure": {"cell": {"a": 7.196, "c": 4.373}, "sites": [["Dy", "3f", 0.4241, 0, 0], ["Cd", "3g", 0.7511, 0, 0.5], ["Ga", "1a", 0, 0, 0], ["Ga", "2d", "1/3", "2/3", 0.5]], "relaxed_in": "r²SCAN", "starting_structure": "a calculated one from the Materials Project"}, "ground_state": {"method": "r²SCAN", "program": "our DFT code", "energy_above_hull_meV_per_atom": 0, "magnetic_order_without_4f_moments": "none"}, "notes_on_the_results": {"notes": ["One of its runs needed more time than a run is given here."]}, "run_times": {"this_calculation": ["VASP, r²SCAN single point, 2 runs (9 atoms): 68 s (45 k-points, light settings) and 4.6 min (324 k-points) on 4 vCPUs (AMD EPYC).", "VASP, r²SCAN single point with band energies (9 atoms, 324 k-points, bands at 315 k-points): 7.9 min on 16 vCPUs (AMD EPYC).", "VASP, r²SCAN+SOC single point with band energies, 2 runs (9 atoms, 360 k-points): 2.6 h (bands at 30 k-points) and 5.0 h (bands at 149 k-points) on 16 vCPUs (Intel Xeon).", "VASP, r²SCAN+SOC single point with band energies, unfinished (9 atoms, 360 k-points, bands at 257 k-points): 6.0 h on 16 vCPUs (Intel Xeon).", "Together these used 221 vCPU-hours."]}}